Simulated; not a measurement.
{"formula": "La2NiO4", "space_group": "Cmce", "property": "Raman spectrum", "method": {"name": "harmonic modes at Γ, from force constants by displacements in r²SCAN+U", "program": "The DFT code, with our own scripts for the modes and their symmetries", "known_error": "In our tests on 11 magnets with a gap, ten of them with a U, half of 62 measured Raman lines were met within 1.2%, and nine in ten within 3.8%."}, "notes": ["Only a few kinds of bond are examined in naming a mode's motion, so it may also stretch others.", "At third order the DFT code takes a magnet only in a GGA without a U, whose gap is usually far too narrow, and the response may then be several times too large.", "Scattering by magnons is left out.", "Wavevectors q are in the reciprocal axes of the conventional cell. After ≡ comes the shortest equivalent one.", "The remaining notes are on the crystal's structure and ground state.", "In our tests on oxides of divalent Mn or Ni, the gap in r²SCAN with a U was mostly too narrow, by up to 1.8 eV.", "r²SCAN+U can choose the wrong magnetic order, or give one to a crystal that really has none."], "caution": "Some of these results are doubtful; see the notes after them.", "values": {"lines_allowed_by_symmetry": 18, "strongest_line_cm-1": null, "strongest_line_percent_of_area": null, "strongest_line_efficiency_1e-9_per_cm_per_sr": null, "total_efficiency_1e-9_per_cm_per_sr": null, "lines": [{"frequency_cm-1": 65, "symmetry": "B1g", "kinetic_energy_and_motion": "La 86%"}, {"frequency_cm-1": 77, "symmetry": "B2g", "kinetic_energy_and_motion": "La 75%, O 25%"}, {"frequency_cm-1": 106, "symmetry": "B3g", "kinetic_energy_and_motion": "La 100%"}, {"frequency_cm-1": 123, "symmetry": "Ag", "kinetic_energy_and_motion": "La 100%"}, {"frequency_cm-1": 162, "symmetry": "B3g", "kinetic_energy_and_motion": "La 95%"}, {"frequency_cm-1": 163, "symmetry": "B1g", "kinetic_energy_and_motion": "O 93%"}, {"frequency_cm-1": 170, "symmetry": "Ag", "kinetic_energy_and_motion": "O 91%"}, {"frequency_cm-1": 213, "symmetry": "B2g", "kinetic_energy_and_motion": "O 81%, La 19%"}, {"frequency_cm-1": 214, "symmetry": "B1g", "kinetic_energy_and_motion": "O 93%"}, {"frequency_cm-1": 233, "symmetry": "Ag", "kinetic_energy_and_motion": "La 86%"}, {"frequency_cm-1": 281, "symmetry": "B3g", "kinetic_energy_and_motion": "O 98%"}, {"frequency_cm-1": 305, "symmetry": "Ag", "kinetic_energy_and_motion": "O 95%"}, {"frequency_cm-1": 322, "symmetry": "B2g", "kinetic_energy_and_motion": "O 95%"}, {"frequency_cm-1": 361, "symmetry": "B3g", "kinetic_energy_and_motion": "O 98%; stretches Ni–O"}, {"frequency_cm-1": 420, "symmetry": "Ag", "kinetic_energy_and_motion": "O 100%; stretches Ni–O"}, {"frequency_cm-1": 495, "symmetry": "B3g", "kinetic_energy_and_motion": "O 100%"}, {"frequency_cm-1": 517, "symmetry": "B1g", "kinetic_energy_and_motion": "O 100%; stretches Ni–O"}, {"frequency_cm-1": 691, "symmetry": "B3g", "kinetic_energy_and_motion": "O 100%; stretches Ni–O"}], "optical_modes_by_where_symmetry_allows_them": {"Raman": "5Ag + 4B1g + 3B2g + 6B3g", "infrared": "7B1u + 6B2u + 4B3u", "neither Raman nor infrared": "4Au"}}, "structure": {"cell": {"a": 5.475, "b": 12.444, "c": 5.609}, "sites": [["La", "8f", 0, 0.1366, 0.4874], ["Ni", "4a", 0, 0, 0], ["O", "8e", 0.25, 0.4865, 0.25], ["O", "8f", 0, 0.1778, 0.0527]], "relaxed_in": "r²SCAN+U (U = 2.4 eV on Ni)", "starting_structure": "a measured one from the Crystallography Open Database"}, "ground_state": {"method": "r²SCAN+U", "program": "dft", "energy_above_hull_meV_per_atom": 10, "magnetic_order": "antiferromagnetic"}, "notes_on_the_results": {"notes": ["The run for the Raman lines' strengths gave no result.", "Its harmonic spectrum, by frozen waves, has a mode of 39i cm⁻¹ at the zone-boundary point q = (1, 0, 0) ≡ (0, 1, 0), so the crystal may distort at 0 K, and all of this is for the undistorted structure."]}, "run_times": {"this_property": ["r²SCAN+U finite-difference Γ-point phonons with their ground state (14 atoms, 48 k-points, spin-polarised): 8.5 min on 16 vCPUs (AMD EPYC).", "PBEsol single point (14 atoms, 48 k-points, spin-polarised): 11 s on 4 vCPUs (AMD EPYC).", "PBEsol DFPT Raman tensors and χ⁽²⁾ with their ground state, unfinished (14 atoms, 100 k-points, spin-polarised): 2.5 h on 32 vCPUs (AMD EPYC).", "Together these used 82 vCPU-hours."]}}